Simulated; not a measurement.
{"formula": "Y2O3", "space_group": "Pnma", "property": "point defect", "of": {"defect": "Y vacancy", "site": ["Y", "4c", 0.1822, 0.25, 0.198]}, "method": {"name": "r²SCAN supercell at one k-point, searched from several starting structures in PBEsol, corrected for its size, and set against HSE06's band edges", "program": "VASP 6.6.1, with our DFT code for the band edges and the permittivity, and pydefect 0.10.1 for the correction", "known_error": "This sort of defect wasn't checked systematically, but donors' levels deeper than 0.1 eV were 0.4 eV from measured ones on average, and anion vacancies' 0.6 eV, and localised holes were up to 0.8 eV too deep; formation energies were 0.5 eV off for Schottky and Frenkel pairs, nearly all in halides, and a like calculation of neutral oxygen vacancies was 0.8 eV off."}, "notes": ["At a charge of −1 or above, the vacancy's holes can bond the anions around it in many ways. So further starting structures brought those anions together, or moved one towards the empty site. The most promising new structures, if any, were also relaxed in r²SCAN, and count where it finds them clearly lower. A still lower one isn't ruled out.", "The remaining notes are on the crystal's structure and ground state.", "The gap in r²SCAN is typically 20 to 30% too narrow, by our tests."], "caution": "Some of these results are doubtful; see the notes after them.", "values": {"host_band_gap_eV": 4.28, "stable_charges": [1, -2, -3], "further_charges_may_be_stable": true, "transition_levels": [{"charges": "+1/-2", "above_valence_band_eV": 0.87, "below_conduction_band_eV": 3.41}, {"charges": "-2/-3", "above_valence_band_eV": 1.18, "below_conduction_band_eV": 3.1, "kind": "hole localised at the defect"}], "formation_energy_with_fermi_level_at_valence_band_top_eV": {"+1": 3.6, "-1": 5.54, "-2": 6.2, "-3": 7.38}, "formation_energy_with_fermi_level_in_mid_gap_eV": 0.96, "growth_for_these_energies": {"favours_the_defect": "most", "chemical_potentials_from_elements_at_0_K_eV": {"Y": -7.78}, "in_equilibrium_with": ["O₂ gas at 1000 K and 1 bar"]}, "opposite_growth": {"chemical_potentials_from_elements_at_0_K_eV": {"Y": 0.0}, "in_equilibrium_with": ["elemental Y"], "adds_to_formation_energy_eV": 7.78}, "unpaired_electrons": {"+1": 2, "-2": 1, "-3": 0}, "capture_of_a_carrier": {"charge_before": -2, "captures": "electron", "zero_phonon_line_eV": 3.1, "relaxation_energy_eV": 1.28, "mean_phonon_energy_meV": 52, "huang_rhys_factor": 24.5, "classical_barrier_to_nonradiative_capture_eV": 0.65, "emission_peak_if_radiative_eV": 1.82, "emission_width_at_300_K_eV": 0.69}}, "structure": {"cell": {"a": 5.975, "b": 3.315, "c": 12.926}, "sites": [["Y", "4c", 0.1822, 0.25, 0.198], ["Y", "4c", 0.2594, 0.25, 0.9492], ["O", "4c", 0.0255, 0.25, 0.3916], ["O", "4c", 0.1287, 0.25, 0.7806], ["O", "4c", 0.3614, 0.25, 0.5631]], "relaxed_in": "r²SCAN", "starting_structure": "a calculated one from the Materials Cloud three-dimensional crystals database, as copied in the data set Massive Atomic Diversity"}, "ground_state": {"method": "r²SCAN", "program": "our DFT code", "energy_above_hull_meV_per_atom": 101, "magnetic_order": "none"}, "notes_on_the_results": {"notes": ["Charges from +1 to −3 were calculated, in a supercell of 120 atoms whose images lie 11.6 Å apart. There, at one mean-value k-point, away from Γ, VASP relaxed 42 defect structures with PBEsol, and then, with r²SCAN, the best at each charge that the defect held. A relaxation stops, often at its first step in the second functional, once it is predicted to gain under 4 meV more in the first or 8 meV in the second, and that gain is counted. One that runs out of steps may have up to 50 meV left. The size correction (after Kumagai and Oba) uses a static permittivity of 20 to 31 by axis. Of two sites it is on the one that is lowest at a charge of −3, by 1.45 eV in PBEsol. Its other charges were started only there, and on another site its levels may differ.", "Aligned by the mean electrostatic potential, HSE06's valence-band top lies 0.76 eV below r²SCAN's, and its conduction-band bottom 0.21 eV above r²SCAN's, whose gap is 3.30 eV with the supercell's settings. Unless it is said below, a deep level stays put while those edges move, so its depth changes by that edge's shift.", "The level (+1/−2) is where those two charges cross, but the charge 0 may be stable between them, since its hole might trap itself in so polar a crystal, and no distortion that would trap it was calculated. The charge of +1 may not be stable at all, since the state at a charge of 0 may lie lower. At the level (−2/−3) the hole is localised on a pair of O that were 2.74 Å apart. Its energy is taken from the orbital that it empties, in the distorted cell with that orbital filled, since r²SCAN would spread it out, and moves with the valence-band top from r²SCAN to HSE06.", "At a charge of −3, its 8 nearest O (at first 2.27 to 2.67 Å away) move about 0.2 Å outwards. At a charge of +1, with two unpaired electrons and 83% of the atoms' spin on four O, its 8 nearest O (at first 2.27 to 2.67 Å away) move by up to 0.3 Å outwards and 0.3 Å inwards, and two O have formed a bond of 1.52 Å. At a charge of −2 the defect has the localised hole. It is shared by two O, which close from 2.74 to 2.38 Å and hold 42% and 37% of its orbital.", "At a charge of −2 the defect can capture an electron from the conduction-band bottom, which frees 3.10 eV. The atoms then move, by 3.2 amu^½ Å in mass-weighted distance, and give 1.28 eV to phonons, so the emission peaks at 1.82 eV. Of that relaxation, 0.28 eV is the correction for the cell's size, mostly for the ions' polarisation beyond it. The motion and its forces are only those within the cell. By the forces that set off that motion, the phonons' mean energy is 52 meV, and so the Huang–Rhys factor is 25. That makes the band 0.61 eV wide at half its height in the cold, and 0.69 eV at 300 K. The two states' parabolas cross 0.65 eV up, which is the classical barrier to capture without light. Any error in HSE06's gap passes into these energies. Stiff modes rule the phonons' mean energy, so the Huang–Rhys factor is a lower bound. In our tests in GaN, this method's emission peaks were 0.15 to 0.9 eV too low.", "These further numbers aren't settled. By r²SCAN's own states, at +1, −1 and −3, without the trapped one, (+1/−3) lies 0.94 eV above the valence-band top. With a calculated band mass of 1.4 free-electron masses, a hydrogen-like model would bind the hole at a charge of 0 by roughly 0.032 eV.", "By this method a hole also traps itself in the perfect crystal, by 0.57 eV, so no more than the rest of its depth binds it to the defect.", "O₂ is taken as no richer than at 1000 K and 1 bar, and all else is at 0 K. With the Fermi level less than 1.82 eV below the conduction-band bottom its energy is below zero, so it would form until it had pushed the Fermi level back.", "Each charge's spin was chosen at a k-point that splits degenerate levels, and in PBEsol unless another came close there, so a higher one may be the true one. HSE06 often makes so wide a gap too narrow, by a few tenths of an eV or, in the widest, by over 2 eV, so levels may lie further from one edge or both than is given, and one just inside the true gap may be missed. The edges' error also passes into the formation energies of charged states, and of those with a shallow or localised carrier.", "The remaining notes are on the crystal's structure and ground state.", "The crystal lies 101 meV per atom above another structure of this formula, a measured one (COD 1513300) in space group Ia-3."]}, "run_times": {"this_property": ["Our DFT code, r²SCAN single point (20 atoms, 36 k-points): 11 s on 4 vCPUs (AMD EPYC).", "Our DFT code, HSE06 single point with band energies (20 atoms, 24 k-points, bands at 2 k-points): 54 s on 16 vCPUs (AMD EPYC).", "Our DFT code, r²SCAN single point with band energies (20 atoms, 135 k-points, bands at 4 k-points): 18 s on 4 vCPUs (AMD EPYC).", "Our DFT code, r²SCAN DFPT Γ-point phonons, permittivity and Born charges with their ground state (20 atoms, 36 k-points, further k-points of its own for the field's response): 48 s on 16 vCPUs (AMD EPYC).", "pydefect, finite-size charge corrections, 51 runs: 2 to 9 s each on 4 vCPUs, summing to 2.7 min.", "Its runs, timed or not, include those on the perfect crystal, and any on an element, but not those behind its hull of competing phases."]}}